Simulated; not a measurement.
{"subject": "Diffusion of Cl as an interstitial, at charge 0, along the Σ3 (111)[1-10] symmetric tilt boundary of Si (diamond)", "series": ["Interstitials diffusing along the Σ3 (111)[1-10] symmetric tilt boundary of Si (diamond), in which the moving element or its charge changes", "Diffusion of Cl as an interstitial, at charge 0, along grain boundaries of Si (diamond), in which the boundary changes"], "method": "Plane-wave PAW r²SCAN, at a cutoff of 360 eV, with no spin–orbit coupling, zero-point energy, tunnelling or entropy. The periodic cell has 180 sites and one defect, 11.5 Å from its images. Its size is fixed, as are the atoms at its second boundary, 15.7 Å away. The perfect crystal's cell has 216 sites, and meshes that are about as dense. A learned potential proposed the defect's forms and the hops between them, some of several atoms at once, within about 4.5 Å of the boundary. An optimiser of ours then relaxed on r²SCAN's forces the forms that might be lowest, and the forms and saddles of the lowest routes, aiming at 0.03 eV/Å, on 4 k-points and with a Gaussian smearing of 0.01 eV. Hops in which atoms pass from site to site in a ring round the cell were left out. Each relaxed hop was traced from end to end, in steps that move no atom by more than about 0.7 Å, so a short one may have no points but its ends and its top. No frequencies were calculated. Each energy is a single point on 4 k-points, with a search for lower electronic states, extrapolated from a smearing of 0.01 eV. In the hybrids that search is the program's lighter one. The other methods are such single points on r²SCAN's deciding structures, on 4 k-points, scaled to their own volume of Si: HSE06 (390 eV, lengths × 0.999), DD-PBE0 (390 eV, lengths × 1.0024) and PBEsol (390 eV, lengths × 0.9978). Lengths, charges and moments are r²SCAN's. DD-PBE0 is a dielectric-dependent hybrid, whose share of exact exchange, 0.085, is one over r²SCAN's electronic permittivity of the host. Levels are means over the k-points, counted from the perfect crystal's valence edge. One with little share near the defect is the host's. A route is a chain of hops that carries Cl on without end, at least partly along the named direction, and its migration barrier is its highest point over that defect's lowest form. Each migration barrier counts from the lowest state in its own cell, so where the boundary binds the mover it can have a higher one than the crystal and still carry more.", "known_errors": "In random cases with a gap, a second search, twice as hard and on another potential, changed the easiest direction's value by 0.14 eV on average (10% of the mean value), and by over 0.1 eV in 2 of 12, and the other direction's by 0.05 eV on average (3% of the mean value), and by over 0.1 eV in 1 of 10. In tests, mostly of metals' grain boundaries, a new search in a cell of about twice the area changed the easiest direction's value by 0.15 eV on average (8% of the mean value), and by over 0.1 eV in 7 of 12, and the other direction's by 0.13 eV on average (6% of the mean value), and by over 0.1 eV in 3 of 11. One ordered boundary or interface at 0 K isn't a real one, which is more disordered and has many routes.", "lab_check": "Too few measurements could be compared to pass or fail our migration barriers in semiconductors. The mean error of r²SCAN was 1.39 eV for 5 activation energies of guests in polycrystalline Si, two of them of one guest (51% of their size, with 4 of ours too low). A dopant's measured one includes the cost of forming the defect that carries it, which a migration barrier doesn't. Counted instead from the dopant on its site, as we did only afterwards, As's two values are 30 and 33% too low.", "clean_boundary": {"method": "r²SCAN", "crystal": "diamond", "sigma": 3, "disorientation_deg": 60.0, "energy_J_m2": 0.018, "excess_volume_A": 0.02, "roomiest_hole_radius_A": 2.52, "roomiest_hole_radius_in_the_bulk_A": 2.36, "repeat_in_coincidence_cells": 1, "found_by": "A search of 1,403 trials on interatomic potentials, ranked by the learned PET-MAD, varied the grains' slide, the boundary's number of atoms and its repeat, at the crystal's composition. r²SCAN relaxed the lowest candidates, and this is the lowest of those that ended soundly, or the simplest that ties with it."}, "gap_of_the_perfect_crystal_eV": {"r²SCAN": 0.77, "HSE06": 1.14, "DD-PBE0": 0.99, "PBEsol": 0.47}, "doubts": ["Some of these results are doubtful; see the notes after them."], "in_the_perfect_crystal": [{"defect": "Cl as an interstitial", "searched": {"PET-MAD": {"starts": 59, "forms": 4, "paths": 101}, "r²SCAN": {"forms": 1, "paths": 1}}, "forms": [{"form": "A", "Cl": {"neighbours_A": {"Si": [2.16, 2.16]}, "next_atom_beyond_those_A": 2.83, "Voronoi_volume_A3": 21.8, "moment_muB": -0.0}, "host_atoms_well_off_their_sites": 2, "levels": {"r²SCAN": {"highest_filled": {"eV": 0.88, "share_near_the_defect": 0.11}, "lowest_empty": {"eV": 0.97, "share_near_the_defect": 0.03}, "cell_moment_muB": -0.5}, "HSE06": {"highest_filled": {"eV": 1.24, "share_near_the_defect": 0.11}, "lowest_empty": {"eV": 1.33, "share_near_the_defect": 0.03}, "cell_moment_muB": 0.5}}, "over_the_lowest_form_eV": {"r²SCAN": 0.0}}], "main_hops": [{"hop": 1, "between_forms": ["A", "A"], "atoms_that_move_A": [["Cl", 2.03], ["Si", 1.33]], "Cl_at_the_top": {"neighbours_A": {"Si": [2.12, 2.22, 2.57]}, "next_atom_beyond_those_A": 3.08, "Voronoi_volume_A3": 20.2, "moment_muB": 0.04}, "levels": {"r²SCAN": {"highest_filled": {"eV": 0.36, "share_near_the_defect": 0.53}, "lowest_empty": {"eV": 0.74, "share_near_the_defect": 0.4}, "cell_moment_muB": 1.0}, "HSE06": {"highest_filled": {"eV": 0.53, "share_near_the_defect": 0.56}, "lowest_empty": {"eV": 1.08, "share_near_the_defect": 0.41}, "cell_moment_muB": 1.0}}, "top_over_its_two_ends_eV": {"r²SCAN": [1.61, 1.61]}, "top_over_the_lowest_form_eV": {"r²SCAN": 1.61}}], "lowest_route_in_any_direction": {"hops_in_a_repeat": 6, "repeat_A": 8.61, "highest_hop": 1, "migration_barrier_eV": {"r²SCAN": 1.61, "HSE06": 1.62, "DD-PBE0": 1.51, "PBEsol": 1.51}}}], "at_the_boundary": [{"defect": "Cl as an interstitial", "searched": {"PET-MAD": {"starts": 81, "forms": 11, "paths": 146}, "r²SCAN": {"forms": 5, "paths": 3}}, "forms": [{"form": "A", "Cl": {"height_A": 0.0, "neighbours_A": {"Si": [2.18, 2.18]}, "next_atom_beyond_those_A": 3.01, "Voronoi_volume_A3": 22.2, "moment_muB": 0.0}, "host_atoms_well_off_their_sites": 2, "levels": {"r²SCAN": {"highest_filled": {"eV": 0.78, "share_near_the_defect": 0.25}, "lowest_empty": {"eV": 1.03, "share_near_the_defect": 0.04}}, "HSE06": {"highest_filled": {"eV": 1.11, "share_near_the_defect": 0.25}, "lowest_empty": {"eV": 1.39, "share_near_the_defect": 0.04}}}, "over_the_lowest_form_eV": {"r²SCAN": 0.0}}, {"form": "B", "Cl": {"height_A": 0.0, "neighbours_A": {"Si": [2.59, 2.59, 2.59, 2.59, 2.59, 2.59, 3.0, 3.0, 3.0, 3.0, 3.0, 3.01]}, "next_atom_beyond_those_A": 4.6, "Voronoi_volume_A3": 16.2, "Bader_charge_e": -0.8, "moment_muB": 0.0}, "levels": {"r²SCAN": {"highest_filled": {"eV": -0.15, "share_near_the_defect": 0.17}, "lowest_empty": {"eV": 1.0, "share_near_the_defect": 0.01}}}, "over_the_lowest_form_eV": {"r²SCAN": 0.17}}], "main_hops": [{"hop": 1, "between_forms": ["A", "A"], "atoms_that_move_A": [["Cl", 1.38]], "Cl_at_the_top": {"height_A": 0.0, "neighbours_A": {"Si": [2.18, 2.18]}, "next_atom_beyond_those_A": 3.01, "Voronoi_volume_A3": 22.2, "moment_muB": 0.0}, "levels": {"r²SCAN": {"highest_filled": {"eV": 0.78, "share_near_the_defect": 0.29}, "lowest_empty": {"eV": 1.03, "share_near_the_defect": 0.04}}}, "top": "Its higher end, as no barrier was found between the two.", "top_over_its_two_ends_eV": {"r²SCAN": [0.0, 0.0]}, "top_over_the_lowest_form_eV": {"r²SCAN": 0.0}}, {"hop": 2, "between_forms": ["A", "B"], "atoms_that_move_A": [["Cl", 1.42], ["Si", 0.82], ["Si", 0.81]], "Cl_at_the_top": {"height_A": 0.0, "neighbours_A": {"Si": [2.3, 2.3]}, "next_atom_beyond_those_A": 2.87, "Voronoi_volume_A3": 17.6, "Bader_charge_e": -0.86, "moment_muB": 0.0}, "levels": {"r²SCAN": {"highest_filled": {"eV": 0.67, "share_near_the_defect": 0.54}, "lowest_empty": {"eV": 1.01, "share_near_the_defect": 0.08}}, "HSE06": {"highest_filled": {"eV": 0.67, "share_near_the_defect": 0.61}, "lowest_empty": {"eV": 1.25, "share_near_the_defect": 0.32}, "cell_moment_muB": 1.0}}, "top_over_its_two_ends_eV": {"r²SCAN": [0.77, 0.6]}, "top_over_the_lowest_form_eV": {"r²SCAN": 0.77}}], "lowest_route_along_[1-10]": {"hops_in_a_repeat": 3, "repeat_A": {"[1-10]": 1.92, "[11-2]": 3.33}, "highest_hop": 2, "migration_barrier_eV": {"r²SCAN": 0.77, "HSE06": 0.64, "DD-PBE0": 0.62, "PBEsol": 0.63}}, "lowest_route_along_[11-2]": {"hops_in_a_repeat": 3, "repeat_A": {"[1-10]": 1.92, "[11-2]": 3.33}, "highest_hop": 2, "migration_barrier_eV": {"r²SCAN": 0.77, "HSE06": 0.64, "DD-PBE0": 0.62, "PBEsol": 0.63}}}], "result": {"in the perfect crystal": {"migration_barrier_eV": {"r²SCAN": 1.61, "HSE06": 1.62, "DD-PBE0": 1.51, "PBEsol": 1.51}}, "along [1-10]": {"migration_barrier_eV": {"r²SCAN": 0.77, "HSE06": 0.64, "DD-PBE0": 0.62, "PBEsol": 0.63}}, "along [11-2]": {"migration_barrier_eV": {"r²SCAN": 0.77, "HSE06": 0.64, "DD-PBE0": 0.62, "PBEsol": 0.63}}, "segregation_energy_eV_negative_if_bound": {"r²SCAN": -0.13, "HSE06": -0.15, "DD-PBE0": -0.14, "PBEsol": -0.08}, "easiest_top_over_the_lowest_state_in_the_perfect_crystal_eV": {"r²SCAN": 0.63, "HSE06": 0.5, "DD-PBE0": 0.48, "PBEsol": 0.55}, "easiest_direction_less_the_perfect_crystal_eV": {"r²SCAN": -0.84, "HSE06": -0.98, "DD-PBE0": -0.89, "PBEsol": -0.87}, "agreement": "The methods agree on the sign. In r²SCAN, HSE06, DD-PBE0 and PBEsol the migration barrier is lower along the boundary. They span 0.14 eV, or 14% of the largest.", "with_the_segregation_energy_counted": {"about": "That difference plus the segregation energy is the change in the activation energy of the flux that this defect carries, while it's dilute and in equilibrium with the perfect crystal. A strongly bound one soon fills its sites, and then gains less. Another defect may carry more.", "easiest_direction_less_the_perfect_crystal_eV": {"r²SCAN": -0.97, "HSE06": -1.12, "DD-PBE0": -1.03, "PBEsol": -0.95}, "agreement": "The methods agree on the sign. In r²SCAN, HSE06, DD-PBE0 and PBEsol that flux has a lower activation energy along the boundary. They span 0.17 eV, or 15% of the largest."}, "log10_rates": {"about": "The common logarithm of (kT/h) exp(−E/kT), per second, with that migration barrier as E. The prefactor is assumed, and entropies and correlation are left out, so it may be off by a few powers of ten. It's for a defect that is already there.", "at_400_C": {"easiest direction": {"r²SCAN": 7.4, "HSE06": 8.4, "DD-PBE0": 8.5, "PBEsol": 8.4, "spread": 1.1}, "perfect crystal": {"r²SCAN": 1.1, "HSE06": 1.0, "DD-PBE0": 1.8, "PBEsol": 1.8, "spread": 0.8}}, "at_1000_C": {"easiest direction": {"r²SCAN": 10.4, "HSE06": 10.9, "DD-PBE0": 11.0, "PBEsol": 10.9, "spread": 0.6}, "perfect crystal": {"r²SCAN": 7.1, "HSE06": 7.0, "DD-PBE0": 7.4, "PBEsol": 7.4, "spread": 0.4}}}}, "structures": {"of": "Cl as an interstitial, at the boundary, relaxed in r²SCAN", "cell_A": [[11.549, 0.0, 0.0], [5.7745, 10.0017, 0.0], [0.0, 0.0, 31.4711]], "boundary_at_z_A": 15.74, "symbols": "Si Si Si Si Si Si Si Si Si Si Si Si Si Si Si Si Si Si Si Si Si Si Si Si Si Si Si Si Si Si Si Si Si Si Si Si Si Si Si Si Si Si Si Si Si Si Si Si Si Si Si Si Si Si Si Si Si Si Si Si Si Si Si Si Si Si Si Si Si Si Si Si Si Si Si Si Si Si Si Si Si Si Si Si Si Si Si Si Si Si Si Si Si Si Si Si Si Si Si Si Si Si Si Si Si Si Si Si Si Si Si Si Si Si Si Si Si Si Si Si Si Si Si Si Si Si Si Si Si Si Si Si Si Si Si Si Si Si Si Si Si Si Si Si Si Si Si Si Si Si Si Si Si Si Si Si Si Si Si Si Si Si Si Si Si Si Si Si Si Si Si Si Si Si Si Si Si Si Si Si Cl", "lowest_form_A": [[3.85, 1.11, 1.19], [1.92, 0.0, 1.98], [1.92, 0.0, 29.49], [3.85, 1.11, 30.28], [5.77, 4.44, 1.19], [3.85, 3.33, 1.98], [3.85, 3.33, 29.49], [5.77, 4.44, 30.28], [7.7, 7.78, 1.19], [5.77, 6.67, 1.98], [5.77, 6.67, 29.49], [7.7, 7.78, 30.28], [7.7, 1.11, 1.19], [5.77, 0.0, 1.98], [5.77, 0.0, 29.49], [7.7, 1.11, 30.28], [9.62, 4.44, 1.19], [7.7, 3.33, 1.98], [7.7, 3.33, 29.49], [9.62, 4.44, 30.28], [11.55, 7.78, 1.19], [9.62, 6.67, 1.98], [9.62, 6.67, 29.49], [11.55, 7.78, 30.28], [11.55, 1.11, 1.19], [9.62, 0.0, 1.98], [9.62, 0.0, 29.49], [11.55, 1.11, 30.28], [13.47, 4.44, 1.19], [11.55, 3.33, 1.98], [11.55, 3.33, 29.49], [13.47, 4.44, 30.28], [15.4, 7.78, 1.19], [13.47, 6.67, 1.98], [13.47, 6.67, 29.49], [15.4, 7.78, 30.28], [1.92, -0.0, 4.33], [1.92, 2.22, 5.1], [1.92, 2.22, 7.45], [3.85, 1.12, 8.22], [3.85, 1.12, 10.56], [1.86, 0.03, 11.21], [1.82, 0.02, 13.52], [1.91, 2.16, 14.53], [1.91, 2.16, 16.94], [1.82, 0.02, 17.96], [1.86, 0.03, 20.26], [3.85, 1.12, 20.91], [3.85, 1.12, 23.26], [1.92, 2.22, 24.02], [1.92, 2.22, 26.37], [1.92, -0.0, 27.14], [3.85, 3.34, 4.32], [3.85, 5.56, 5.11], [3.85, 5.55, 7.47], [5.77, 4.44, 8.25], [5.77, 4.43, 10.61], [3.85, 3.32, 11.4], [3.85, 3.29, 13.76], [3.85, 5.52, 14.55], [3.85, 5.52, 16.92], [3.85, 3.29, 17.71], [3.85, 3.32, 20.07], [5.77, 4.43, 20.86], [5.77, 4.44, 23.22], [3.85, 5.55, 24.0], [3.85, 5.56, 26.36], [3.85, 3.34, 27.15], [5.77, 6.67, 4.33], [5.77, 8.89, 5.1], [5.77, 8.89, 7.46], [7.69, 7.77, 8.23], [7.69, 7.76, 10.58], [5.77, 6.66, 11.39], [5.76, 6.64, 13.75], [5.79, 8.87, 14.54], [5.79, 8.87, 16.94], [5.76, 6.64, 17.72], [5.77, 6.66, 20.08], [7.69, 7.76, 20.89], [7.69, 7.77, 23.24], [5.77, 8.89, 24.02], [5.77, 8.89, 26.37], [5.77, 6.67, 27.14], [5.77, -0.0, 4.33], [5.77, 2.22, 5.1], [5.78, 2.22, 7.45], [7.73, 1.12, 8.18], [7.76, 1.14, 10.52], [5.84, 0.03, 11.21], [5.88, 0.02, 13.52], [5.78, 2.16, 14.53], [5.78, 2.16, 16.94], [5.88, 0.01, 17.95], [5.84, 0.03, 20.26], [7.76, 1.14, 20.95], [7.73, 1.12, 23.29], [5.78, 2.22, 24.02], [5.77, 2.22, 26.37], [5.77, -0.0, 27.14], [7.69, 3.34, 4.31], [7.7, 5.55, 5.1], [7.7, 5.55, 7.45], [9.62, 4.43, 8.22], [9.62, 4.43, 10.57], [7.7, 3.33, 11.38], [7.7, 3.3, 13.75], [7.68, 5.52, 14.55], [7.68, 5.52, 16.92], [7.69, 3.3, 17.72], [7.7, 3.33, 20.09], [9.62, 4.43, 20.9], [9.62, 4.43, 23.25], [7.7, 5.55, 24.02], [7.7, 5.55, 26.37], [7.69, 3.34, 27.16], [9.62, 6.67, 4.33], [9.62, 8.89, 5.11], [9.62, 8.88, 7.46], [11.55, 7.77, 8.23], [11.56, 7.76, 10.58], [9.62, 6.65, 11.34], [9.62, 6.55, 13.7], [9.62, 8.86, 13.71], [9.62, 8.86, 17.75], [9.62, 6.55, 17.77], [9.62, 6.65, 20.13], [11.56, 7.76, 20.89], [11.55, 7.77, 23.24], [9.62, 8.88, 24.01], [9.62, 8.89, 26.36], [9.62, 6.67, 27.14], [9.62, -0.0, 4.32], [9.62, 2.23, 5.06], [9.62, 2.24, 7.39], [11.52, 1.13, 8.18], [11.49, 1.14, 10.52], [9.62, -0.01, 11.38], [9.62, -0.02, 13.76], [9.62, 2.2, 14.55], [9.62, 2.2, 16.92], [9.62, -0.02, 17.72], [9.62, -0.01, 20.09], [11.49, 1.14, 20.96], [11.52, 1.13, 23.29], [9.62, 2.24, 24.08], [9.62, 2.23, 26.41], [9.62, -0.0, 27.15], [11.56, 3.34, 4.31], [11.55, 5.55, 5.1], [11.55, 5.55, 7.45], [13.47, 4.44, 8.25], [13.48, 4.43, 10.61], [11.54, 3.33, 11.38], [11.55, 3.3, 13.75], [11.56, 5.52, 14.55], [11.56, 5.52, 16.92], [11.55, 3.3, 17.72], [11.54, 3.33, 20.09], [13.48, 4.43, 20.86], [13.47, 4.44, 23.22], [11.55, 5.55, 24.02], [11.55, 5.55, 26.37], [11.56, 3.34, 27.16], [13.48, 6.67, 4.33], [13.47, 8.89, 5.1], [13.48, 8.89, 7.46], [15.4, 7.78, 8.25], [15.4, 7.77, 10.6], [13.48, 6.66, 11.39], [13.48, 6.64, 13.75], [13.45, 8.87, 14.54], [13.45, 8.87, 16.93], [13.48, 6.64, 17.72], [13.48, 6.66, 20.08], [15.4, 7.77, 20.87], [15.4, 7.78, 23.22], [13.48, 8.89, 24.02], [13.47, 8.89, 26.37], [13.48, 6.67, 27.14], [9.6, 9.69, 15.73]], "top_of_the_easiest_route_A": [[3.85, 1.11, 1.19], [1.92, 0.0, 1.98], [1.92, 0.0, 29.49], [3.85, 1.11, 30.28], [5.77, 4.44, 1.19], [3.85, 3.33, 1.98], [3.85, 3.33, 29.49], [5.77, 4.44, 30.28], [7.7, 7.78, 1.19], [5.77, 6.67, 1.98], [5.77, 6.67, 29.49], [7.7, 7.78, 30.28], [7.7, 1.11, 1.19], [5.77, 0.0, 1.98], [5.77, 0.0, 29.49], [7.7, 1.11, 30.28], [9.62, 4.44, 1.19], [7.7, 3.33, 1.98], [7.7, 3.33, 29.49], [9.62, 4.44, 30.28], [11.55, 7.78, 1.19], [9.62, 6.67, 1.98], [9.62, 6.67, 29.49], [11.55, 7.78, 30.28], [11.55, 1.11, 1.19], [9.62, 0.0, 1.98], [9.62, 0.0, 29.49], [11.55, 1.11, 30.28], [13.47, 4.44, 1.19], [11.55, 3.33, 1.98], [11.55, 3.33, 29.49], [13.47, 4.44, 30.28], [15.4, 7.78, 1.19], [13.47, 6.67, 1.98], [13.47, 6.67, 29.49], [15.4, 7.78, 30.28], [1.92, -0.0, 4.33], [1.93, 2.22, 5.11], [1.92, 2.22, 7.46], [3.85, 1.11, 8.24], [3.85, 1.11, 10.59], [1.87, 0.01, 11.27], [1.83, 0.01, 13.59], [1.87, 2.21, 14.53], [1.87, 2.21, 16.94], [1.83, 0.01, 17.88], [1.87, 0.01, 20.2], [3.85, 1.11, 20.88], [3.85, 1.11, 23.24], [1.92, 2.22, 24.02], [1.93, 2.22, 26.37], [1.92, -0.0, 27.14], [3.85, 3.34, 4.33], [3.85, 5.56, 5.11], [3.85, 5.56, 7.47], [5.77, 4.44, 8.25], [5.77, 4.44, 10.61], [3.85, 3.32, 11.41], [3.85, 3.3, 13.77], [3.85, 5.53, 14.55], [3.85, 5.53, 16.92], [3.85, 3.3, 17.7], [3.85, 3.32, 20.07], [5.77, 4.44, 20.86], [5.77, 4.44, 23.22], [3.85, 5.56, 24.0], [3.85, 5.56, 26.36], [3.85, 3.34, 27.14], [5.77, 6.67, 4.33], [5.77, 8.89, 5.11], [5.77, 8.89, 7.46], [7.7, 7.77, 8.23], [7.69, 7.77, 10.58], [5.77, 6.66, 11.39], [5.76, 6.66, 13.75], [5.77, 8.88, 14.54], [5.77, 8.88, 16.93], [5.76, 6.66, 17.72], [5.77, 6.66, 20.08], [7.69, 7.77, 20.89], [7.7, 7.77, 23.24], [5.77, 8.89, 24.01], [5.77, 8.89, 26.36], [5.77, 6.67, 27.14], [5.77, -0.0, 4.33], [5.77, 2.22, 5.11], [5.78, 2.22, 7.46], [7.72, 1.12, 8.21], [7.74, 1.14, 10.55], [5.82, 0.01, 11.27], [5.87, 0.01, 13.59], [5.83, 2.21, 14.53], [5.83, 2.21, 16.94], [5.87, 0.01, 17.88], [5.83, 0.01, 20.2], [7.74, 1.14, 20.92], [7.72, 1.12, 23.26], [5.78, 2.22, 24.02], [5.77, 2.22, 26.37], [5.77, -0.0, 27.14], [7.69, 3.34, 4.32], [7.7, 5.56, 5.1], [7.69, 5.55, 7.45], [9.62, 4.44, 8.22], [9.62, 4.45, 10.57], [7.71, 3.34, 11.37], [7.72, 3.35, 13.73], [7.69, 5.56, 14.55], [7.69, 5.56, 16.92], [7.72, 3.35, 17.74], [7.71, 3.34, 20.1], [9.62, 4.45, 20.9], [9.62, 4.45, 23.25], [7.69, 5.55, 24.02], [7.7, 5.56, 26.37], [7.69, 3.34, 27.15], [9.62, 6.67, 4.33], [9.62, 8.89, 5.11], [9.62, 8.89, 7.46], [11.55, 7.77, 8.23], [11.56, 7.77, 10.58], [9.62, 6.66, 11.37], [9.62, 6.61, 13.73], [9.62, 8.9, 14.09], [9.62, 8.9, 17.38], [9.62, 6.61, 17.74], [9.62, 6.66, 20.1], [11.56, 7.76, 20.89], [11.55, 7.77, 23.24], [9.62, 8.89, 24.01], [9.62, 8.89, 26.36], [9.62, 6.67, 27.14], [9.62, -0.0, 4.32], [9.62, 2.23, 5.08], [9.62, 2.24, 7.41], [11.53, 1.12, 8.21], [11.51, 1.14, 10.55], [9.62, 0.0, 11.39], [9.62, 0.0, 13.76], [9.62, 2.23, 14.54], [9.62, 2.23, 16.93], [9.62, 0.0, 17.72], [9.62, 0.0, 20.08], [11.51, 1.14, 20.92], [11.53, 1.12, 23.26], [9.62, 2.24, 24.06], [9.62, 2.23, 26.4], [9.62, -0.0, 27.15], [11.55, 3.34, 4.32], [11.55, 5.56, 5.1], [11.55, 5.55, 7.45], [13.48, 4.44, 8.25], [13.48, 4.44, 10.61], [11.54, 3.34, 11.37], [11.53, 3.35, 13.73], [11.56, 5.56, 14.55], [11.56, 5.56, 16.92], [11.53, 3.35, 17.74], [11.54, 3.34, 20.1], [13.48, 4.44, 20.86], [13.48, 4.44, 23.22], [11.55, 5.55, 24.02], [11.55, 5.56, 26.37], [11.55, 3.34, 27.15], [13.48, 6.67, 4.33], [13.48, 8.89, 5.11], [13.48, 8.89, 7.46], [15.4, 7.78, 8.25], [15.4, 7.78, 10.61], [13.48, 6.66, 11.39], [13.48, 6.66, 13.75], [13.48, 8.88, 14.54], [13.48, 8.88, 16.93], [13.48, 6.66, 17.72], [13.48, 6.66, 20.08], [15.4, 7.78, 20.86], [15.4, 7.78, 23.22], [13.48, 8.89, 24.01], [13.48, 8.89, 26.36], [13.48, 6.67, 27.14], [9.62, 10.52, 15.74]]}, "notes_on_the_results": {"doubts": ["For Cl as an interstitial, at the boundary: in r²SCAN and PBEsol, its lowest form has a filled level above the crystal's conduction edge, so the defect's own charge there may not be the cell's.", "For Cl as an interstitial, at the boundary: in DD-PBE0, the program doubts its electronic state at its lowest form.", "For Cl as an interstitial, in the perfect crystal: in r²SCAN, HSE06, DD-PBE0 and PBEsol, its lowest form has a filled level above the crystal's conduction edge, so the defect's own charge there may not be the cell's.", "For Cl as an interstitial, in the perfect crystal: in DD-PBE0, the program doubts its electronic state at its lowest form."]}, "run_times": ["search for forms and paths on the learned potential PET-MAD (181 atoms): 1,257 s on 16 vCPUs (AMD EPYC 9755).", "r²SCAN relaxations of forms, paths and saddles in the DFT code, 6 runs (181 atoms): 19 to 86 s each on one H100.", "search for forms and paths on the learned potential PET-MAD, 8 runs (181 to 217 atoms): 1 to 2,596 s each on 8 vCPUs (AMD EPYC 9755).", "force constants on the learned potential PET-MAD, from which DFT's optimiser starts, 3 runs (181 atoms): 46 to 50 s each on 8 vCPUs (AMD EPYC 9755).", "r²SCAN single point, with a search for lower electronic states, in the DFT code, 4 runs (180 to 181 atoms): 499 to 886 s each on 8 vCPUs (AMD EPYC 9755).", "HSE06 stresses of the perfect crystal, for its lattice, in the DFT code (2 atoms): 7 s on 16 vCPUs (AMD EPYC).", "HSE06 single point, with a search for lower electronic states, in the DFT code, 6 runs (180 to 217 atoms): 27 to 52 s each on one H100.", "r²SCAN electronic permittivity of the perfect crystal (2 atoms): 3 s on 16 vCPUs (AMD EPYC).", "DD-PBE0 stresses of the perfect crystal, for its lattice, in the DFT code (2 atoms): 12 s on 16 vCPUs (AMD EPYC).", "DD-PBE0 single point, with a search for lower electronic states, in the DFT code, 5 runs (180 to 217 atoms): 28 to 52 s each on one H100.", "PBEsol stresses of the perfect crystal, for its lattice, in the DFT code (2 atoms): 3 s on 16 vCPUs (AMD EPYC).", "PBEsol single point, with a search for lower electronic states, in the DFT code, in which at least one calculation stopped for want of memory, 2 runs (181 atoms): 361 to 660 s each on 8 vCPUs (AMD EPYC 9755).", "PBEsol single point, with a search for lower electronic states, in the DFT code, 5 runs (181 to 217 atoms): 12 to 22 s each on one H100.", "PBEsol single point, with a search for lower electronic states, in the DFT code (180 atoms): 339 s on 8 vCPUs (AMD EPYC 9755).", "r²SCAN band edges of the perfect crystal (2 atoms): 3 s on 16 vCPUs (AMD EPYC).", "HSE06 band edges of the perfect crystal (2 atoms): 5 s on 16 vCPUs (AMD EPYC).", "DD-PBE0 band edges of the perfect crystal (2 atoms): 5 s on 16 vCPUs (AMD EPYC).", "PBEsol band edges of the perfect crystal (2 atoms): 4 s on 16 vCPUs (AMD EPYC).", "r²SCAN relaxations of forms, paths and saddles in the DFT code, in which at least one calculation stopped for want of memory, 5 runs: 350 to 1,183 s each on 8 vCPUs (AMD EPYC 9755).", "r²SCAN relaxations of forms, paths and saddles in the DFT code, 5 runs (217 atoms): 539 to 17,750 s each on 16 vCPUs (AMD EPYC 9755).", "r²SCAN single point, with a search for lower electronic states, in the DFT code, 2 runs (217 atoms): 24 to 30 s each on one H100.", "r²SCAN single point, with a search for lower electronic states, in the DFT code (216 atoms): 17 s on one H200.", "DD-PBE0 single point, with a search for lower electronic states, in the DFT code (216 atoms): 41 s on one H200."]}